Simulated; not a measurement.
{"material": "amorphous Y₀.₆Si₀.₄O₁.₇ on GaN", "family": "amorphous insulators on GaN and silicon carbide", "design": {"channel": "GaN", "host": "Y", "guest": "Si", "share": 0.4, "nitrogen": 0}, "what": "one periodic stack of amorphous Y₀.₆Si₀.₄O₁.₇ and GaN(0001), with two interfaces", "formula": "Ga120Y24H18N120O77Si16", "method": "Quenched from the melt with the learned potential PET-MAD, and partly relaxed in r²SCAN with the channel's inner planes held. The barriers use this stack's line-up, HSE06 edges for the channel, and dielectric-dependent PBE0 edges for the vibrating glass. The channel is two mirrored halves, whose backs are capped with hydrogen and face each other across a gap.", "check_against_measurements": {"summary": "Barriers for holes were compared with 18 photoemission values from three groups, mostly of simple oxides on GaN. A change of insulator within one group's values was 0.63 eV off, against 1.03 eV for predicting no change, but among the metal oxides alone it was hardly better than predicting no change. Barriers for electrons failed the same check (1.6 eV off, no better than no change), and oxynitrides, the interface's own dipole and the other properties are unchecked.", "properties": {"barrier for holes": {"bar": "missed, with an error in a change of 0.63 eV, where 0.5 was allowed and predicting no change gives 1.03", "least_change_taken_as_resolved": "0.65 eV"}}, "failed": {"barrier for electrons": "an error in a change of 1.63 eV, against a bar of 0.50 and 1.60 for predicting no change"}}, "known_limit": "Against 12 measured cases on GaN and SiC, ten of this method's conduction edges were within about 0.8 eV, as often high as low. MgO's was about 3 eV too low, and that of an oxide of Al and Ti 1.5 eV too high. So a change in the barrier for electrons between insulators was no better than predicting none.", "caveats": ["By our own rule, a cell is partly crystallised if its cations' strongest Bragg peak is over half a perfect crystal's. Glassy ones have 0.15 to 0.4 of it, and some lie between.", "The hybrid's gaps of these glasses can miss those of real films by about 2 eV either way. Silica's is 9.9 eV against a measured 8.9 (Afanas'ev and Stesmans, 2000), and MgO's barriers on GaN are 2.3 eV for holes and 0.1 for electrons, against a measured 1.2 and 2.8 (Supardan and colleagues, 2019)."], "quench_ps": 13.8, "partly_crystallised": false, "strongest_bragg_peak_of_the_cations": 0.206, "barriers_ev": {"electrons": 2.481, "holes": 1.272}, "r2scan_gap_at_one_k_point_ev": 2.0, "largest_force_left_ev_angstrom": 0.076, "structure_from_learned_potential": {"lattice_angstrom": [[9.567, 5.524, 0.0], [-9.567, 5.524, 0.0], [0.0, 0.0, 45.794]], "sites_fractional": [["Ga", 0.9985, 0.502, 0.6116], ["Ga", 0.1665, 0.8346, 0.6124], ["Ga", 0.0024, 0.004, 0.6106], ["Ga", 0.1639, 0.3355, 0.6105], ["Ga", 0.3289, 0.6638, 0.6127], ["Ga", 0.3312, 0.1672, 0.6076], ["Ga", 0.4939, 0.4959, 0.6199], ["Ga", 0.6636, 0.837, 0.6133], ["Ga", 0.496, 0.9988, 0.6113], ["Ga", 0.6605, 0.3308, 0.6133], ["Ga", 0.8329, 0.6684, 0.6161], ["Ga", 0.8326, 0.1723, 0.6144], ["N", 0.1655, 0.6669, 0.5976], ["N", 0.3312, 0.9989, 0.5974], ["N", 0.1638, 0.1684, 0.5959], ["N", 0.3357, 0.5011, 0.5998], ["N", 0.4963, 0.8301, 0.5987], ["N", 0.4992, 0.3387, 0.5989], ["N", 0.6624, 0.6661, 0.6024], ["N", 0.8322, 0.0034, 0.5999], ["N", 0.6645, 0.1666, 0.5989], ["N", 0.8294, 0.5006, 0.5999], ["N", 0.9978, 0.8334, 0.5993], ["N", 0.9966, 0.3353, 0.5984], ["Ga", 0.1669, 0.6666, 0.5557], ["Ga", 0.3329, 0.9989, 0.5552], ["Ga", 0.1658, 0.1668, 0.5544], ["Ga", 0.3353, 0.5005, 0.5568], ["Ga", 0.4994, 0.8323, 0.556], ["Ga", 0.5012, 0.3361, 0.5563], ["Ga", 0.6654, 0.6654, 0.5581], ["Ga", 0.8328, 0.0008, 0.5564], ["Ga", 0.6669, 0.1672, 0.5563], ["Ga", 0.8327, 0.5005, 0.5568], ["Ga", 0.9993, 0.8324, 0.5564], ["Ga", 0.9992, 0.3334, 0.5559], ["N", 0.0, 0.5, 0.542], ["N", 0.1667, 0.8333, 0.542], ["N", 0.0, 0.0, 0.542], ["N", 0.1667, 0.3333, 0.542], ["N", 0.3333, 0.6667, 0.542], ["N", 0.3333, 0.1667, 0.542], ["N", 0.5, 0.5, 0.542], ["N", 0.6667, 0.8333, 0.542], ["N", 0.5, 0.0, 0.542], ["N", 0.6667, 0.3333, 0.542], ["N", 0.8333, 0.6667, 0.542], ["N", 0.8333, 0.1667, 0.542], ["Ga", 0.0, 0.5, 0.4993], ["Ga", 0.1667, 0.8333, 0.4993], ["Ga", 0.0, 0.0, 0.4993], ["Ga", 0.1667, 0.3333, 0.4993], ["Ga", 0.3333, 0.6667, 0.4993], ["Ga", 0.3333, 0.1667, 0.4993], ["Ga", 0.5, 0.5, 0.4993], ["Ga", 0.6667, 0.8333, 0.4993], ["Ga", 0.5, 0.0, 0.4993], ["Ga", 0.6667, 0.3333, 0.4993], ["Ga", 0.8333, 0.6667, 0.4993], ["Ga", 0.8333, 0.1667, 0.4993], ["N", 0.1667, 0.6667, 0.4853], ["N", 0.3333, 1.0, 0.4853], ["N", 0.1667, 0.1667, 0.4853], ["N", 0.3333, 0.5, 0.4853], ["N", 0.5, 0.8333, 0.4853], ["N", 0.5, 0.3333, 0.4853], ["N", 0.6667, 0.6667, 0.4853], ["N", 0.8333, 1.0, 0.4853], ["N", 0.6667, 0.1667, 0.4853], ["N", 0.8333, 0.5, 0.4853], ["N", 0.0, 0.8333, 0.4853], ["N", 1.0, 0.3333, 0.4853], ["Ga", 0.1667, 0.6667, 0.4426], ["Ga", 0.3333, 1.0, 0.4426], ["Ga", 0.1667, 0.1667, 0.4426], ["Ga", 0.3333, 0.5, 0.4426], ["Ga", 0.5, 0.8333, 0.4426], ["Ga", 0.5, 0.3333, 0.4426], ["Ga", 0.6667, 0.6667, 0.4426], ["Ga", 0.8333, 1.0, 0.4426], ["Ga", 0.6667, 0.1667, 0.4426], ["Ga", 0.8333, 0.5, 0.4426], ["Ga", 0.0, 0.8333, 0.4426], ["Ga", 1.0, 0.3333, 0.4426], ["N", 0.0, 0.5, 0.4286], ["N", 0.1667, 0.8333, 0.4286], ["N", 0.0, 0.0, 0.4286], ["N", 0.1667, 0.3333, 0.4286], ["N", 0.3333, 0.6667, 0.4286], ["N", 0.3333, 0.1667, 0.4286], ["N", 0.5, 0.5, 0.4286], ["N", 0.6667, 0.8333, 0.4286], ["N", 0.5, 0.0, 0.4286], ["N", 0.6667, 0.3333, 0.4286], ["N", 0.8333, 0.6667, 0.4286], ["N", 0.8333, 0.1667, 0.4286], ["Ga", 0.0, 0.5, 0.3858], ["Ga", 0.1667, 0.8333, 0.3858], ["Ga", 0.0, 0.0, 0.3858], ["Ga", 0.1667, 0.3333, 0.3858], ["Ga", 0.3333, 0.6667, 0.3858], ["Ga", 0.3333, 0.1667, 0.3858], ["Ga", 0.5, 0.5, 0.3858], ["Ga", 0.6667, 0.8333, 0.3858], ["Ga", 0.5, 0.0, 0.3858], ["Ga", 0.6667, 0.3333, 0.3858], ["Ga", 0.8333, 0.6667, 0.3858], ["Ga", 0.8333, 0.1667, 0.3858], ["N", 0.1667, 0.6667, 0.3719], ["N", 0.3333, 1.0, 0.3719], ["N", 0.1667, 0.1667, 0.3719], ["N", 0.3333, 0.5, 0.3719], ["N", 0.5, 0.8333, 0.3719], ["N", 0.5, 0.3333, 0.3719], ["N", 0.6667, 0.6667, 0.3719], ["N", 0.8333, 1.0, 0.3719], ["N", 0.6667, 0.1667, 0.3719], ["N", 0.8333, 0.5, 0.3719], ["N", 0.0, 0.8333, 0.3719], ["N", 1.0, 0.3333, 0.3719], ["H", 0.3333, 1.0, 0.3496], ["H", 0.1667, 0.1667, 0.3496], ["H", 0.3333, 0.5, 0.3496], ["H", 0.5, 0.8333, 0.3496], ["H", 0.6667, 0.6667, 0.3496], ["H", 0.6667, 0.1667, 0.3496], ["H", 0.8333, 0.5, 0.3496], ["H", 0.0, 0.8333, 0.3496], ["H", 1.0, 0.3333, 0.3496], ["Ga", 0.0027, 0.501, 0.0034], ["Ga", 0.1626, 0.8297, 0.0037], ["Ga", 0.0031, 0.0035, 0.0009], ["Ga", 0.1693, 0.3346, 0.0015], ["Ga", 0.3353, 0.6681, 0.0012], ["Ga", 0.3319, 0.1596, 0.9991], ["Ga", 0.5011, 0.5013, 0.9994], ["Ga", 0.6683, 0.8347, 0.0003], ["Ga", 0.4991, 0.9996, 0.0032], ["Ga", 0.6713, 0.3347, 0.9997], ["Ga", 0.8312, 0.6639, 0.9962], ["Ga", 0.8357, 0.1665, 0.9992], ["N", 0.1694, 0.666, 0.0154], ["N", 0.3311, 0.9988, 0.0158], ["N", 0.1728, 0.1693, 0.0141], ["N", 0.3356, 0.5015, 0.0149], ["N", 0.5005, 0.833, 0.0148], ["N", 0.4999, 0.3304, 0.0114], ["N", 0.6675, 0.6657, 0.0131], ["N", 0.8353, 0.0027, 0.0144], ["N", 0.6683, 0.167, 0.0139], ["N", 0.8342, 0.5027, 0.0143], ["N", 0.9949, 0.8308, 0.0137], ["N", 0.0019, 0.3317, 0.0147], ["Ga", 0.1675, 0.6664, 0.0578], ["Ga", 0.3331, 0.0006, 0.0577], ["Ga", 0.1678, 0.1669, 0.0568], ["Ga", 0.334, 0.5003, 0.0571], ["Ga", 0.5004, 0.8328, 0.0572], ["Ga", 0.4999, 0.3329, 0.0558], ["Ga", 0.6675, 0.6665, 0.056], ["Ga", 0.8335, 0.0007, 0.0567], ["Ga", 0.6679, 0.1675, 0.0567], ["Ga", 0.8329, 0.5013, 0.0567], ["Ga", 0.9977, 0.8322, 0.0565], ["Ga", 0.0, 0.3323, 0.0571], ["N", 0.0, 0.5, 0.0707], ["N", 0.1667, 0.8333, 0.0707], ["N", 0.0, 0.0, 0.0707], ["N", 0.1667, 0.3333, 0.0707], ["N", 0.3333, 0.6667, 0.0707], ["N", 0.3333, 0.1667, 0.0707], ["N", 0.5, 0.5, 0.0707], ["N", 0.6667, 0.8333, 0.0707], ["N", 0.5, 0.0, 0.0707], ["N", 0.6667, 0.3333, 0.0707], ["N", 0.8333, 0.6667, 0.0707], ["N", 0.8333, 0.1667, 0.0707], ["Ga", 0.0, 0.5, 0.1134], ["Ga", 0.1667, 0.8333, 0.1134], ["Ga", 0.0, 0.0, 0.1134], ["Ga", 0.1667, 0.3333, 0.1134], ["Ga", 0.3333, 0.6667, 0.1134], ["Ga", 0.3333, 0.1667, 0.1134], ["Ga", 0.5, 0.5, 0.1134], ["Ga", 0.6667, 0.8333, 0.1134], ["Ga", 0.5, 0.0, 0.1134], ["Ga", 0.6667, 0.3333, 0.1134], ["Ga", 0.8333, 0.6667, 0.1134], ["Ga", 0.8333, 0.1667, 0.1134], ["N", 0.1667, 0.6667, 0.1274], ["N", 0.3333, 1.0, 0.1274], ["N", 0.1667, 0.1667, 0.1274], ["N", 0.3333, 0.5, 0.1274], ["N", 0.5, 0.8333, 0.1274], ["N", 0.5, 0.3333, 0.1274], ["N", 0.6667, 0.6667, 0.1274], ["N", 0.8333, 1.0, 0.1274], ["N", 0.6667, 0.1667, 0.1274], ["N", 0.8333, 0.5, 0.1274], ["N", 0.0, 0.8333, 0.1274], ["N", 1.0, 0.3333, 0.1274], ["Ga", 0.1667, 0.6667, 0.1701], ["Ga", 0.3333, 1.0, 0.1701], ["Ga", 0.1667, 0.1667, 0.1701], ["Ga", 0.3333, 0.5, 0.1701], ["Ga", 0.5, 0.8333, 0.1701], ["Ga", 0.5, 0.3333, 0.1701], ["Ga", 0.6667, 0.6667, 0.1701], ["Ga", 0.8333, 1.0, 0.1701], ["Ga", 0.6667, 0.1667, 0.1701], ["Ga", 0.8333, 0.5, 0.1701], ["Ga", 0.0, 0.8333, 0.1701], ["Ga", 1.0, 0.3333, 0.1701], ["N", 0.0, 0.5, 0.1841], ["N", 0.1667, 0.8333, 0.1841], ["N", 0.0, 0.0, 0.1841], ["N", 0.1667, 0.3333, 0.1841], ["N", 0.3333, 0.6667, 0.1841], ["N", 0.3333, 0.1667, 0.1841], ["N", 0.5, 0.5, 0.1841], ["N", 0.6667, 0.8333, 0.1841], ["N", 0.5, 0.0, 0.1841], ["N", 0.6667, 0.3333, 0.1841], ["N", 0.8333, 0.6667, 0.1841], ["N", 0.8333, 0.1667, 0.1841], ["Ga", 0.0, 0.5, 0.2269], ["Ga", 0.1667, 0.8333, 0.2269], ["Ga", 0.0, 0.0, 0.2269], ["Ga", 0.1667, 0.3333, 0.2269], ["Ga", 0.3333, 0.6667, 0.2269], ["Ga", 0.3333, 0.1667, 0.2269], ["Ga", 0.5, 0.5, 0.2269], ["Ga", 0.6667, 0.8333, 0.2269], ["Ga", 0.5, 0.0, 0.2269], ["Ga", 0.6667, 0.3333, 0.2269], ["Ga", 0.8333, 0.6667, 0.2269], ["Ga", 0.8333, 0.1667, 0.2269], ["N", 0.1667, 0.6667, 0.2408], ["N", 0.3333, 1.0, 0.2408], ["N", 0.1667, 0.1667, 0.2408], ["N", 0.3333, 0.5, 0.2408], ["N", 0.5, 0.8333, 0.2408], ["N", 0.5, 0.3333, 0.2408], ["N", 0.6667, 0.6667, 0.2408], ["N", 0.8333, 1.0, 0.2408], ["N", 0.6667, 0.1667, 0.2408], ["N", 0.8333, 0.5, 0.2408], ["N", 0.0, 0.8333, 0.2408], ["N", 1.0, 0.3333, 0.2408], ["H", 0.3333, 1.0, 0.2631], ["H", 0.1667, 0.1667, 0.2631], ["H", 0.3333, 0.5, 0.2631], ["H", 0.5, 0.8333, 0.2631], ["H", 0.6667, 0.6667, 0.2631], ["H", 0.6667, 0.1667, 0.2631], ["H", 0.8333, 0.5, 0.2631], ["H", 0.0, 0.8333, 0.2631], ["H", 1.0, 0.3333, 0.2631], ["O", 0.2248, 0.4505, 0.7251], ["O", 0.6099, 0.0789, 0.9017], ["Y", 0.4392, 0.6008, 0.6979], ["O", 0.0165, 0.2294, 0.8531], ["Y", 0.2037, 0.774, 0.7917], ["O", 0.4688, 0.8119, 0.6962], ["O", 0.6293, 0.4036, 0.7127], ["Si", 0.9926, 0.7872, 0.8804], ["O", 0.8337, 0.2087, 0.6535], ["O", 0.9003, 0.0221, 0.8048], ["Y", 0.9158, 0.4583, 0.8447], ["O", 0.0318, 0.029, 0.6516], ["O", 0.1504, 0.8282, 0.7412], ["O", 0.2352, 0.2207, 0.6933], ["Y", 0.831, 0.1173, 0.8826], ["O", 0.3327, 0.0253, 0.7896], ["O", 0.4973, 0.4291, 0.8175], ["O", 0.0153, 0.3015, 0.7574], ["O", 0.8794, 0.4041, 0.9158], ["Si", 0.6417, 0.4396, 0.8077], ["Si", 0.199, 0.0493, 0.7898], ["O", 0.7534, 0.2542, 0.8625], ["O", 0.3792, 0.545, 0.8588], ["Y", 0.7222, 0.4954, 0.9179], ["Y", 0.7997, 0.3186, 0.7611], ["O", 0.5764, 0.306, 0.8929], ["Si", 0.7395, 0.929, 0.814], ["O", 0.6767, 0.8587, 0.9613], ["O", 0.6317, 0.2976, 0.796], ["Y", 0.0835, 0.1956, 0.7247], ["O", 0.7141, 0.3537, 0.9598], ["O", 0.1801, 0.8239, 0.9638], ["O", 0.3397, 0.0513, 0.7147], ["O", 0.4804, 0.0974, 0.8541], ["Y", 0.4713, 0.9598, 0.7314], ["O", 0.9978, 0.4932, 0.9631], ["O", 0.4462, 0.7566, 0.8908], ["Si", 0.1745, 0.1773, 0.66], ["O", 0.2753, 0.219, 0.8856], ["O", 0.2271, 0.4989, 0.7857], ["Y", 0.8558, 0.8619, 0.6806], ["O", 0.8477, 0.3161, 0.7073], ["O", 0.6174, 0.5748, 0.892], ["O", 0.3748, 0.7917, 0.7623], ["Y", 0.178, 0.1817, 0.9295], ["O", 0.1839, 0.0889, 0.755], ["Si", 0.8574, 0.3527, 0.949], ["O", 0.203, 0.3593, 0.9607], ["O", 0.4849, 0.9753, 0.6507], ["Y", 0.5357, 0.0632, 0.8049], ["O", 0.4989, 0.5964, 0.7478], ["Y", 0.882, 0.7293, 0.8152], ["Y", 0.6851, 0.5871, 0.7373], ["Si", 0.3204, 0.5932, 0.8858], ["O", 0.3093, 0.1038, 0.9571], ["O", 0.7141, 0.9714, 0.847], ["O", 0.4727, 0.4765, 0.6608], ["Y", 0.5471, 0.8928, 0.9294], ["O", 0.9963, 0.0767, 0.9034], ["O", 0.3135, 0.8956, 0.9174], ["Si", 0.6025, 0.1872, 0.8783], ["O", 0.8226, 0.6618, 0.9558], ["O", 0.9063, 0.6187, 0.7215], ["O", 0.6425, 0.3295, 0.6534], ["Y", 0.0813, 0.6572, 0.9249], ["O", 0.2936, 0.6433, 0.6535], ["O", 0.6513, 0.058, 0.6943], ["O", 0.6273, 0.1179, 0.7585], ["O", 0.141, 0.8853, 0.8638], ["Si", 0.3384, 0.5077, 0.9488], ["O", 0.8424, 0.6783, 0.6565], ["Si", 0.1646, 0.6676, 0.663], ["O", 0.3668, 0.8296, 0.8241], ["Y", 0.4606, 0.6802, 0.7857], ["O", 0.6774, 0.7167, 0.7039], ["O", 0.622, 0.9219, 0.7926], ["O", 0.9318, 0.6194, 0.8851], ["O", 0.8861, 0.8223, 0.8625], ["O", 0.1523, 0.6652, 0.6988], ["Si", 0.1826, 0.9828, 0.7273], ["O", 0.8998, 0.1007, 0.6991], ["Si", 0.3156, 0.9604, 0.9491], ["O", 0.3387, 0.6491, 0.9599], ["Si", 0.8168, 0.1801, 0.688], ["O", 0.0187, 0.034, 0.9619], ["O", 0.015, 0.5312, 0.6525], ["Y", 0.3362, 0.8771, 0.8673], ["O", 0.183, 0.6111, 0.886], ["Y", 0.8604, 0.8779, 0.9342], ["O", 0.7436, 0.5028, 0.8369], ["O", 0.6677, 0.876, 0.6547], ["Si", 0.0676, 0.6698, 0.7267], ["Si", 0.5659, 0.9239, 0.6714], ["O", 0.4635, 0.9855, 0.9634], ["O", 0.4757, 0.5011, 0.959], ["Y", 0.1016, 0.086, 0.8589], ["Y", 0.4644, 0.2738, 0.6824], ["O", 0.3045, 0.161, 0.6472], ["O", 0.0783, 0.5685, 0.7521], ["O", 0.0247, 0.6479, 0.8198], ["O", 0.7376, 0.5619, 0.7831], ["Y", 0.0407, 0.2573, 0.8064], ["O", 0.0205, 0.8302, 0.9148], ["O", 0.312, 0.493, 0.9138], ["O", 0.7196, 0.8997, 0.904], ["O", 0.8466, 0.2077, 0.9593], ["Y", 0.4611, 0.3929, 0.8648], ["Y", 0.8163, 0.4785, 0.6797], ["O", 0.1927, 0.1582, 0.8124], ["O", 0.0726, 0.8908, 0.7954], ["O", 0.0426, 0.9564, 0.7114], ["O", 0.6853, 0.7586, 0.8181], ["Y", 0.6355, 0.7512, 0.8677], ["Si", 0.1503, 0.465, 0.7541], ["O", 0.8984, 0.3368, 0.8051], ["O", 0.1749, 0.8098, 0.6518], ["O", 0.1539, 0.304, 0.6496]]}, "structure_after_r2scan": {"lattice_angstrom": [[9.567, 5.524, 0.0], [-9.567, 5.524, 0.0], [0.0, 0.0, 45.794]], "sites_fractional": [["Ga", 0.9984, 0.5014, 0.6115], ["Ga", 0.1664, 0.8338, 0.6124], ["Ga", 0.0027, 0.0039, 0.6106], ["Ga", 0.164, 0.3349, 0.6104], ["Ga", 0.3286, 0.6632, 0.6123], ["Ga", 0.3313, 0.1668, 0.6077], ["Ga", 0.4937, 0.4957, 0.6194], ["Ga", 0.6638, 0.8365, 0.613], ["Ga", 0.4965, 0.9978, 0.6112], ["Ga", 0.66, 0.3297, 0.6133], ["Ga", 0.8325, 0.6679, 0.6155], ["Ga", 0.8326, 0.1718, 0.6143], ["N", 0.1651, 0.6665, 0.5974], ["N", 0.3316, 0.9986, 0.5976], ["N", 0.1642, 0.168, 0.5958], ["N", 0.3352, 0.5004, 0.5995], ["N", 0.4965, 0.8296, 0.5984], ["N", 0.4991, 0.338, 0.5989], ["N", 0.6623, 0.6659, 0.6019], ["N", 0.8326, 0.0033, 0.5998], ["N", 0.6645, 0.166, 0.5988], ["N", 0.8291, 0.4997, 0.5998], ["N", 0.9984, 0.8335, 0.5991], ["N", 0.9967, 0.335, 0.5983], ["Ga", 0.1668, 0.6666, 0.5556], ["Ga", 0.333, 0.9989, 0.5554], ["Ga", 0.1659, 0.1669, 0.5544], ["Ga", 0.3352, 0.5004, 0.5568], ["Ga", 0.4994, 0.8323, 0.556], ["Ga", 0.5012, 0.3361, 0.5564], ["Ga", 0.6653, 0.6655, 0.558], ["Ga", 0.8329, 0.0009, 0.5565], ["Ga", 0.6668, 0.1672, 0.5564], ["Ga", 0.8326, 0.5003, 0.5568], ["Ga", 0.9995, 0.8325, 0.5564], ["Ga", 0.9992, 0.3334, 0.5559], ["N", 0.0, 0.5, 0.542], ["N", 0.1667, 0.8333, 0.542], ["N", 0.0, 0.0, 0.542], ["N", 0.1667, 0.3333, 0.542], ["N", 0.3333, 0.6667, 0.542], ["N", 0.3333, 0.1667, 0.542], ["N", 0.5, 0.5, 0.542], ["N", 0.6667, 0.8333, 0.542], ["N", 0.5, 0.0, 0.542], ["N", 0.6667, 0.3333, 0.542], ["N", 0.8333, 0.6667, 0.542], ["N", 0.8333, 0.1667, 0.542], ["Ga", 0.0, 0.5, 0.4993], ["Ga", 0.1667, 0.8333, 0.4993], ["Ga", 0.0, 0.0, 0.4993], ["Ga", 0.1667, 0.3333, 0.4993], ["Ga", 0.3333, 0.6667, 0.4993], ["Ga", 0.3333, 0.1667, 0.4993], ["Ga", 0.5, 0.5, 0.4993], ["Ga", 0.6667, 0.8333, 0.4993], ["Ga", 0.5, 0.0, 0.4993], ["Ga", 0.6667, 0.3333, 0.4993], ["Ga", 0.8333, 0.6667, 0.4993], ["Ga", 0.8333, 0.1667, 0.4993], ["N", 0.1667, 0.6667, 0.4853], ["N", 0.3333, 1.0, 0.4853], ["N", 0.1667, 0.1667, 0.4853], ["N", 0.3333, 0.5, 0.4853], ["N", 0.5, 0.8333, 0.4853], ["N", 0.5, 0.3333, 0.4853], ["N", 0.6667, 0.6667, 0.4853], ["N", 0.8333, 1.0, 0.4853], ["N", 0.6667, 0.1667, 0.4853], ["N", 0.8333, 0.5, 0.4853], ["N", 0.0, 0.8333, 0.4853], ["N", 1.0, 0.3333, 0.4853], ["Ga", 0.1667, 0.6667, 0.4426], ["Ga", 0.3333, 1.0, 0.4426], ["Ga", 0.1667, 0.1667, 0.4426], ["Ga", 0.3333, 0.5, 0.4426], ["Ga", 0.5, 0.8333, 0.4426], ["Ga", 0.5, 0.3333, 0.4426], ["Ga", 0.6667, 0.6667, 0.4426], ["Ga", 0.8333, 1.0, 0.4426], ["Ga", 0.6667, 0.1667, 0.4426], ["Ga", 0.8333, 0.5, 0.4426], ["Ga", 0.0, 0.8333, 0.4426], ["Ga", 1.0, 0.3333, 0.4426], ["N", 0.0, 0.5, 0.4286], ["N", 0.1667, 0.8333, 0.4286], ["N", 0.0, 0.0, 0.4286], ["N", 0.1667, 0.3333, 0.4286], ["N", 0.3333, 0.6667, 0.4286], ["N", 0.3333, 0.1667, 0.4286], ["N", 0.5, 0.5, 0.4286], ["N", 0.6667, 0.8333, 0.4286], ["N", 0.5, 0.0, 0.4286], ["N", 0.6667, 0.3333, 0.4286], ["N", 0.8333, 0.6667, 0.4286], ["N", 0.8333, 0.1667, 0.4286], ["Ga", 0.0, 0.5, 0.3858], ["Ga", 0.1667, 0.8333, 0.3858], ["Ga", 0.0, 0.0, 0.3858], ["Ga", 0.1667, 0.3333, 0.3858], ["Ga", 0.3333, 0.6667, 0.3858], ["Ga", 0.3333, 0.1667, 0.3858], ["Ga", 0.5, 0.5, 0.3858], ["Ga", 0.6667, 0.8333, 0.3858], ["Ga", 0.5, 0.0, 0.3858], ["Ga", 0.6667, 0.3333, 0.3858], ["Ga", 0.8333, 0.6667, 0.3858], ["Ga", 0.8333, 0.1667, 0.3858], ["N", 0.1667, 0.6667, 0.3719], ["N", 0.3333, 1.0, 0.3719], ["N", 0.1667, 0.1667, 0.3719], ["N", 0.3333, 0.5, 0.3719], ["N", 0.5, 0.8333, 0.3719], ["N", 0.5, 0.3333, 0.3719], ["N", 0.6667, 0.6667, 0.3719], ["N", 0.8333, 1.0, 0.3719], ["N", 0.6667, 0.1667, 0.3719], ["N", 0.8333, 0.5, 0.3719], ["N", 0.0, 0.8333, 0.3719], ["N", 1.0, 0.3333, 0.3719], ["H", 0.3333, 1.0, 0.3496], ["H", 0.1667, 0.1667, 0.3496], ["H", 0.3333, 0.5, 0.3496], ["H", 0.5, 0.8333, 0.3496], ["H", 0.6667, 0.6667, 0.3496], ["H", 0.6667, 0.1667, 0.3496], ["H", 0.8333, 0.5, 0.3496], ["H", 0.0, 0.8333, 0.3496], ["H", 1.0, 0.3333, 0.3496], ["Ga", 0.004, 0.5013, 0.0033], ["Ga", 0.1638, 0.8293, 0.0031], ["Ga", 0.0037, 0.0031, 0.0003], ["Ga", 0.1705, 0.3345, 0.0011], ["Ga", 0.3363, 0.6677, 0.0007], ["Ga", 0.333, 0.1588, 0.9986], ["Ga", 0.5025, 0.5013, 0.9991], ["Ga", 0.6696, 0.8349, 0.9997], ["Ga", 0.5004, 0.9992, 0.0027], ["Ga", 0.6727, 0.3347, 0.9993], ["Ga", 0.8321, 0.6636, 0.9958], ["Ga", 0.8374, 0.1671, 0.9991], ["N", 0.1709, 0.6662, 0.0153], ["N", 0.3324, 0.9984, 0.0154], ["N", 0.1739, 0.1692, 0.0138], ["N", 0.3368, 0.5014, 0.0146], ["N", 0.5016, 0.8326, 0.0145], ["N", 0.5011, 0.3302, 0.0112], ["N", 0.6686, 0.6658, 0.013], ["N", 0.8365, 0.003, 0.0142], ["N", 0.6694, 0.1669, 0.0137], ["N", 0.8352, 0.5025, 0.0142], ["N", 0.9965, 0.8308, 0.0134], ["N", 0.0037, 0.3322, 0.0146], ["Ga", 0.1678, 0.6666, 0.0576], ["Ga", 0.3332, 0.0005, 0.0575], ["Ga", 0.1679, 0.1669, 0.0566], ["Ga", 0.334, 0.5003, 0.0569], ["Ga", 0.5004, 0.8327, 0.0569], ["Ga", 0.5, 0.3328, 0.0556], ["Ga", 0.6676, 0.6666, 0.0558], ["Ga", 0.8336, 0.0007, 0.0565], ["Ga", 0.6679, 0.1674, 0.0565], ["Ga", 0.833, 0.5014, 0.0565], ["Ga", 0.9978, 0.8321, 0.0562], ["Ga", 0.0003, 0.3324, 0.057], ["N", 0.0, 0.5, 0.0707], ["N", 0.1667, 0.8333, 0.0707], ["N", 0.0, 0.0, 0.0707], ["N", 0.1667, 0.3333, 0.0707], ["N", 0.3333, 0.6667, 0.0707], ["N", 0.3333, 0.1667, 0.0707], ["N", 0.5, 0.5, 0.0707], ["N", 0.6667, 0.8333, 0.0707], ["N", 0.5, 0.0, 0.0707], ["N", 0.6667, 0.3333, 0.0707], ["N", 0.8333, 0.6667, 0.0707], ["N", 0.8333, 0.1667, 0.0707], ["Ga", 0.0, 0.5, 0.1134], ["Ga", 0.1667, 0.8333, 0.1134], ["Ga", 0.0, 0.0, 0.1134], ["Ga", 0.1667, 0.3333, 0.1134], ["Ga", 0.3333, 0.6667, 0.1134], ["Ga", 0.3333, 0.1667, 0.1134], ["Ga", 0.5, 0.5, 0.1134], ["Ga", 0.6667, 0.8333, 0.1134], ["Ga", 0.5, 0.0, 0.1134], ["Ga", 0.6667, 0.3333, 0.1134], ["Ga", 0.8333, 0.6667, 0.1134], ["Ga", 0.8333, 0.1667, 0.1134], ["N", 0.1667, 0.6667, 0.1274], ["N", 0.3333, 1.0, 0.1274], ["N", 0.1667, 0.1667, 0.1274], ["N", 0.3333, 0.5, 0.1274], ["N", 0.5, 0.8333, 0.1274], ["N", 0.5, 0.3333, 0.1274], ["N", 0.6667, 0.6667, 0.1274], ["N", 0.8333, 1.0, 0.1274], ["N", 0.6667, 0.1667, 0.1274], ["N", 0.8333, 0.5, 0.1274], ["N", 0.0, 0.8333, 0.1274], ["N", 1.0, 0.3333, 0.1274], ["Ga", 0.1667, 0.6667, 0.1701], ["Ga", 0.3333, 1.0, 0.1701], ["Ga", 0.1667, 0.1667, 0.1701], ["Ga", 0.3333, 0.5, 0.1701], ["Ga", 0.5, 0.8333, 0.1701], ["Ga", 0.5, 0.3333, 0.1701], ["Ga", 0.6667, 0.6667, 0.1701], ["Ga", 0.8333, 1.0, 0.1701], ["Ga", 0.6667, 0.1667, 0.1701], ["Ga", 0.8333, 0.5, 0.1701], ["Ga", 0.0, 0.8333, 0.1701], ["Ga", 1.0, 0.3333, 0.1701], ["N", 0.0, 0.5, 0.1841], ["N", 0.1667, 0.8333, 0.1841], ["N", 0.0, 0.0, 0.1841], ["N", 0.1667, 0.3333, 0.1841], ["N", 0.3333, 0.6667, 0.1841], ["N", 0.3333, 0.1667, 0.1841], ["N", 0.5, 0.5, 0.1841], ["N", 0.6667, 0.8333, 0.1841], ["N", 0.5, 0.0, 0.1841], ["N", 0.6667, 0.3333, 0.1841], ["N", 0.8333, 0.6667, 0.1841], ["N", 0.8333, 0.1667, 0.1841], ["Ga", 0.0, 0.5, 0.2269], ["Ga", 0.1667, 0.8333, 0.2269], ["Ga", 0.0, 0.0, 0.2269], ["Ga", 0.1667, 0.3333, 0.2269], ["Ga", 0.3333, 0.6667, 0.2269], ["Ga", 0.3333, 0.1667, 0.2269], ["Ga", 0.5, 0.5, 0.2269], ["Ga", 0.6667, 0.8333, 0.2269], ["Ga", 0.5, 0.0, 0.2269], ["Ga", 0.6667, 0.3333, 0.2269], ["Ga", 0.8333, 0.6667, 0.2269], ["Ga", 0.8333, 0.1667, 0.2269], ["N", 0.1667, 0.6667, 0.2408], ["N", 0.3333, 1.0, 0.2408], ["N", 0.1667, 0.1667, 0.2408], ["N", 0.3333, 0.5, 0.2408], ["N", 0.5, 0.8333, 0.2408], ["N", 0.5, 0.3333, 0.2408], ["N", 0.6667, 0.6667, 0.2408], ["N", 0.8333, 1.0, 0.2408], ["N", 0.6667, 0.1667, 0.2408], ["N", 0.8333, 0.5, 0.2408], ["N", 0.0, 0.8333, 0.2408], ["N", 1.0, 0.3333, 0.2408], ["H", 0.3333, 1.0, 0.2631], ["H", 0.1667, 0.1667, 0.2631], ["H", 0.3333, 0.5, 0.2631], ["H", 0.5, 0.8333, 0.2631], ["H", 0.6667, 0.6667, 0.2631], ["H", 0.6667, 0.1667, 0.2631], ["H", 0.8333, 0.5, 0.2631], ["H", 0.0, 0.8333, 0.2631], ["H", 1.0, 0.3333, 0.2631], ["O", 0.2246, 0.4487, 0.7248], ["O", 0.6185, 0.079, 0.9024], ["Y", 0.4422, 0.597, 0.6984], ["O", 0.0193, 0.2236, 0.8524], ["Y", 0.2041, 0.7676, 0.7914], ["O", 0.47, 0.808, 0.6959], ["O", 0.6286, 0.4099, 0.7118], ["Si", 0.9959, 0.7862, 0.8803], ["O", 0.8329, 0.2084, 0.6533], ["O", 0.8989, 0.0252, 0.8013], ["Y", 0.9256, 0.4549, 0.8458], ["O", 0.0324, 0.0285, 0.6514], ["O", 0.1547, 0.8265, 0.7407], ["O", 0.2354, 0.2213, 0.6935], ["Y", 0.8328, 0.1104, 0.8814], ["O", 0.331, 0.0169, 0.79], ["O", 0.5019, 0.4205, 0.8181], ["O", 0.0143, 0.2999, 0.7568], ["O", 0.8843, 0.4061, 0.9158], ["Si", 0.6459, 0.4295, 0.8084], ["Si", 0.1969, 0.0406, 0.7898], ["O", 0.7585, 0.2506, 0.8626], ["O", 0.3822, 0.5415, 0.8581], ["Y", 0.7243, 0.4936, 0.9176], ["Y", 0.8001, 0.314, 0.7621], ["O", 0.5807, 0.3031, 0.8924], ["Si", 0.7423, 0.9249, 0.8122], ["O", 0.6788, 0.8575, 0.9607], ["O", 0.632, 0.2857, 0.797], ["Y", 0.0836, 0.1915, 0.7253], ["O", 0.7163, 0.3529, 0.9594], ["O", 0.1825, 0.8223, 0.9632], ["O", 0.3425, 0.0501, 0.7141], ["O", 0.4861, 0.0891, 0.8546], ["Y", 0.4718, 0.9545, 0.7313], ["O", 0.0005, 0.4949, 0.963], ["O", 0.4477, 0.7541, 0.8897], ["Si", 0.174, 0.1773, 0.6603], ["O", 0.2777, 0.2156, 0.8858], ["O", 0.2268, 0.4963, 0.7851], ["Y", 0.8587, 0.859, 0.6807], ["O", 0.8445, 0.315, 0.7071], ["O", 0.6215, 0.573, 0.8913], ["O", 0.3734, 0.7843, 0.7615], ["Y", 0.1778, 0.1772, 0.9291], ["O", 0.1864, 0.084, 0.755], ["Si", 0.8609, 0.3538, 0.949], ["O", 0.2048, 0.3575, 0.9602], ["O", 0.4875, 0.9728, 0.6505], ["Y", 0.5362, 0.0546, 0.8049], ["O", 0.501, 0.5928, 0.7479], ["Y", 0.8836, 0.7176, 0.8157], ["Y", 0.689, 0.5884, 0.7381], ["Si", 0.3234, 0.5901, 0.8851], ["O", 0.3119, 0.1018, 0.9565], ["O", 0.718, 0.9676, 0.8453], ["O", 0.4736, 0.4775, 0.6602], ["Y", 0.5493, 0.8897, 0.9287], ["O", 0.9977, 0.072, 0.9028], ["O", 0.3172, 0.8941, 0.9168], ["Si", 0.6077, 0.1835, 0.8785], ["O", 0.823, 0.6603, 0.9555], ["O", 0.9094, 0.6226, 0.7203], ["O", 0.6406, 0.3281, 0.6533], ["Y", 0.0845, 0.6548, 0.9245], ["O", 0.2929, 0.643, 0.6527], ["O", 0.6536, 0.0547, 0.6942], ["O", 0.6274, 0.1132, 0.7582], ["O", 0.1428, 0.8821, 0.863], ["Si", 0.3401, 0.5059, 0.9485], ["O", 0.8408, 0.6772, 0.6556], ["Si", 0.1645, 0.6662, 0.6629], ["O", 0.3683, 0.8207, 0.8236], ["Y", 0.459, 0.6751, 0.7858], ["O", 0.6802, 0.7157, 0.704], ["O", 0.62, 0.9128, 0.7914], ["O", 0.9362, 0.6188, 0.8848], ["O", 0.8886, 0.8192, 0.8621], ["O", 0.1543, 0.6628, 0.6985], ["Si", 0.1859, 0.9809, 0.7272], ["O", 0.9051, 0.1041, 0.6985], ["Si", 0.3186, 0.9583, 0.9486], ["O", 0.3394, 0.6472, 0.9593], ["Si", 0.818, 0.1802, 0.6879], ["O", 0.0184, 0.0301, 0.9614], ["O", 0.0138, 0.5313, 0.6522], ["Y", 0.3358, 0.87, 0.8665], ["O", 0.184, 0.6052, 0.8848], ["Y", 0.8606, 0.8735, 0.9337], ["O", 0.7498, 0.4959, 0.837], ["O", 0.6692, 0.8736, 0.6543], ["Si", 0.0691, 0.6686, 0.7262], ["Si", 0.5679, 0.9213, 0.6713], ["O", 0.466, 0.9826, 0.9629], ["O", 0.478, 0.5007, 0.9587], ["Y", 0.1059, 0.0825, 0.8588], ["Y", 0.4637, 0.2713, 0.6828], ["O", 0.3051, 0.1631, 0.6472], ["O", 0.0767, 0.5657, 0.7516], ["O", 0.031, 0.6423, 0.8203], ["O", 0.7419, 0.548, 0.783], ["Y", 0.0426, 0.2547, 0.8058], ["O", 0.0253, 0.8307, 0.9145], ["O", 0.3164, 0.4924, 0.9134], ["O", 0.7204, 0.8941, 0.903], ["O", 0.8526, 0.2102, 0.9593], ["Y", 0.4633, 0.3887, 0.865], ["Y", 0.8144, 0.4788, 0.6796], ["O", 0.1915, 0.1499, 0.8123], ["O", 0.0686, 0.882, 0.7945], ["O", 0.0474, 0.9561, 0.7108], ["O", 0.6929, 0.7559, 0.8167], ["Y", 0.6388, 0.7479, 0.8666], ["Si", 0.1493, 0.4628, 0.7536], ["O", 0.9038, 0.3372, 0.8054], ["O", 0.1743, 0.8086, 0.6516], ["O", 0.154, 0.3035, 0.6493]]}, "definitions": "The barrier for holes is the channel's valence edge less the insulator's, and that for electrons is the insulator's conduction edge less the channel's. By our own rule, the glass's valence edge passes over one filled level for every 20 anions, which in oxides usually puts it 0.2 to 0.7 eV under the highest, and with nitrogen can put it further. Its conduction edge passes over up to as many empty levels that are spread over fewer than ten atoms.", "run_times": ["r²SCAN and HSE06 on the channel's crystal (4 atoms): 11 s on 16 vCPUs (Intel Xeon).", "melt, quench and vibrations of the glass with PET-MAD, 6 runs (108 atoms): 786 to 2,354 s each on 4 vCPUs (AMD EPYC, Intel Xeon).", "r²SCAN relaxation of the glass in the DFT code, 6 runs (108 atoms): 112 to 362 s each on 16 vCPUs (AMD EPYC, Intel Xeon).", "levels of the glass in the DFT code, once with HSE06 and twice with dielectric-dependent PBE0, 6 runs (108 atoms): 221 to 355 s each on 16 vCPUs (AMD EPYC, Intel Xeon).", "melt and quench of the insulator on the channel with PET-MAD, 10 runs (285 atoms): 1,086 to 1,793 s each on 16 vCPUs (AMD EPYC).", "r²SCAN relaxation of the stack in the DFT code, 10 runs (375 atoms): 290 to 603 s each on 16 vCPUs (AMD EPYC, Intel Xeon)."]}